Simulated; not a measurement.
{"formula": "CaNiP2O7", "space_group": "P-1", "property": "band gap and magnetic moments under pressure", "method": {"name": "r²SCAN+U (U = 2.4 eV on Ni), from cells of slightly less and more volume with the shape and atoms relaxed, at 0 K", "program": "dft", "known_error": "In our tests of r²SCAN on nine mostly stiff crystals without moments, the gap's dE/d ln V was on average 1.0 eV from the measured one and its dE/dP 7 meV per GPa, though a soft crystal's error per GPa can be many times that, and those tests say nothing of a magnet's slopes."}, "notes": ["The remaining notes are on the crystal's structure and ground state.", "In our tests on oxides of divalent Mn or Ni, the gap in r²SCAN with a U was mostly too narrow, by up to 1.8 eV.", "r²SCAN+U can choose the wrong magnetic order, or give one to a crystal that really has none."], "caution": "Some of these results are doubtful; see the notes after them.", "structure": {"cell": {"a": 6.498, "b": 6.474, "c": 6.453, "alpha": 80.73, "beta": 83.99, "gamma": 68.14}, "sites": [["Ca", "2i", 0.2562, 0.2799, 0.4102], ["Ni", "2i", 0.2179, 0.9071, 0.8596], ["P", "2i", 0.2396, 0.7896, 0.3663], ["P", "2i", 0.3409, 0.3603, 0.8889], ["O", "2i", 0.1259, 0.9612, 0.1814], ["O", "2i", 0.1092, 0.6504, 0.473], ["O", "2i", 0.1884, 0.596, 0.9135], ["O", "2i", 0.25, 0.2212, 0.783], ["O", "2i", 0.3156, 0.8988, 0.5229], ["O", "2i", 0.4522, 0.2296, 0.0914], ["O", "2i", 0.459, 0.6075, 0.2756]], "relaxed_in": "r²SCAN+U (U = 2.4 eV on Ni)", "starting_structure": "a calculated one from the Materials Project"}, "values": {"gap_slope_with_pressure_meV_per_GPa": 30.4, "gap_slope_with_log_volume_eV": -2.72, "least_direct_gap_slope_with_log_volume_eV": null, "log_moment_slope_with_log_volume": -0.01, "hydrostatic_bulk_modulus_GPa": 89.4}, "ground_state": {"method": "r²SCAN+U", "program": "dft", "energy_above_hull_meV_per_atom": 6, "band_gap_eV": 4.21, "magnetic_order": "antiferromagnetic"}, "notes_on_the_results": {"notes": ["With 2% less and more volume (steps of 0.02 in ln V), and the shape and atoms relaxed, in the same magnetic order, the pressure changes by +1.88 and −1.70 GPa, which is a bulk modulus of 89.4 GPa. Each 1% of volume changes a by 0.40%, b by 0.32% and c by 0.25%, and the angles too.", "The r²SCAN+U gap changes by +52 meV when squeezed and by −57 meV when stretched, so dE/d ln V is −2.72 eV and dE/dP is 30.4 meV per GPa.", "The least direct gap changes by +52 meV when squeezed and by −60 meV when stretched. Those make no single slope. The squeezed side alone gives a dE/d ln V of −2.58 eV and the stretched side −3.02, and neither counts as a result.", "The integral of the spin density's size, which is 0.18 μB per atom, changes by +0.01% when squeezed and by −0.01% when stretched, so d ln m/d ln V is −0.01.", "The remaining notes are on the crystal's structure and ground state.", "The crystal's relaxation moved far from the starting structure."]}, "run_times": {"this_property": ["r²SCAN+U relaxation in a fixed cell, 11 runs (44 atoms, 90 k-points, spin-polarised): from 1.8 min (2 steps) to 4.4 min (7 steps) on 16 vCPUs (AMD EPYC), summing to 36 min.", "r²SCAN+U single point with band energies, 3 runs (44 atoms, 90 k-points, bands at 81 k-points, spin-polarised): 67 s to 1.8 min each on 16 vCPUs (AMD EPYC), summing to 4.2 min.", "Together these used 11 vCPU-hours."]}}